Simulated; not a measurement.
{"material": "amorphous SiO₂/largely crystalline HfO₂ with an oxide layer of 50% Eu and 50% Zr", "family": "dipole layers between amorphous silica and largely crystalline hafnia", "design": {"dopant": "Zr", "codopant": "Eu", "share": 50}, "added_cations_1e14_per_cm2": {"Eu": 3.63, "Zr": 3.63}, "method": "Learned potentials made this structure. NEP89 quenched the two films, and PET-MAD relaxed them, and then, with every mass set to 25 u, melted the middle of the stack at 5000 K, held it at 3200 K for 4.5 ps, cooled it to 1400 K in 9 ps and then to 100 K, and relaxed it. r²SCAN in VASP at 420 eV (PAW, Γ point, dipole correction) then relaxed it for up to 12 steps, towards 0.12 eV/Å. Atoms tagged 0 stayed where the potentials put them, and those tagged 2 moved as one body. A threshold shift is the vacuum step of a blank, which is the same stack with a layer of HfO₂, less this stack's. The learned potential is poor for open 4f shells, so it melted Y in place of Eu, and only the DFT relaxation tells the two apart. There Eu is trivalent, with its 4f electrons held in the core, so their levels are left out of the gap. Our DFT code has no PAW file of Eu, Gd or Yb with 4f in the core, so VASP calculated these cells. The undoped ones are our DFT code's.", "check_against_measurements": "This method missed its check: for six elements, differences between mean shifts were 0.32 V off, where 0.25 was allowed and predicting no change gives 0.44. That supports a large change's direction, and not its size. The other quantities are unchecked. No measured shift was compared for Eu. No measured shift was compared for Zr.", "limits": "There is no silicon channel, gate metal or fixed charge, and the layer was put at the interface by hand. The potentials have no explicit long-range electrostatics. PET-MAD's energies favour large dipoles more than r²SCAN's do, so it probably exaggerates differences between layers. The slab's free faces can set its gap. The melt's height is fixed by an assumed volume for each oxide, which the added thickness mostly repeats.", "note": "This is one small glass. Its step scatters from glass to glass by 0.6 to 1.2 V, depending on the layer, so only the mean of many is a prediction. A state's shares are of its weight inside VASP's PAW spheres, and another division would give other shares.", "zero_of_the_shifts": "The blank only adds HfO₂ to HfO₂, which should shift nothing, yet its vacuum step lies 0.26 ± 0.05 V from that of the stack with no layer, for an unknown cause. So the zero of these shifts is unsure by about that much, and those from the blank were mostly more negative than the measured ones.", "threshold_shift_of_all_cells_V": {"mean": -0.274, "standard_error": 0.07, "cells": 127, "mean_from_the_stack_with_no_layer": -0.013}, "r2SCAN": {"vacuum_step_hafnia_less_silica_eV": -1.785, "slab_gap_eV": 4.034, "highest_filled_state_shares": {"Si": 0.0, "O": 0.95, "Hf": 0.0, "Zr": 0.01, "Eu": 0.03}, "lowest_empty_state_shares": {"Si": 0.01, "O": 0.11, "Hf": 0.14, "Zr": 0.67, "Eu": 0.07}, "threshold_shift_V": -0.357, "largest_force_left_eV_per_angstrom": 0.098, "dopants": {"Eu": {"effective_coordination_number": 5.99, "oxygen_bond_angstrom": 2.335, "share_of_its_oxygens_on_Si": 0.54, "share_of_its_oxygens_on_Hf": 0.62}, "Zr": {"effective_coordination_number": 4.91, "oxygen_bond_angstrom": 2.062, "share_of_its_oxygens_on_Si": 0.52, "share_of_its_oxygens_on_Hf": 0.57}}, "Si_O_Si_bridges": 38, "oxygens_on_one_Si": 20, "O_O_bonds": 0}, "structure_from_the_learned_potentials": {"cell_angstrom": [10.5, 10.5, 30.0], "elements": "Si Si O O O Si O Si Si O O Si O O Si O O O O O O Si O O Si Si Si Si O O O Si O O O O Si O Si O O O O O Si O O O Si O O Si O Si O O Si O O O Si O Si O O O O O Si O Si O Hf O Hf O O O O O O O O O Hf Hf Hf Hf O O O O O O O Hf Hf Hf O O O O O Hf Hf O O O O Hf O Hf O O O Hf O Hf Hf O Hf O O Hf O O O O Hf Hf Hf O Hf O O O O O Hf O Hf O O O Zr Zr O Eu O O Eu Eu O O O O Eu O O Zr O O O O Zr O", "tags": "1101001110111000010010110100001001100010000000110111110001011111001110111111111111212121212221121122212222212222121221221212122121211121211112221111111111111111111111", "positions_angstrom": [[6.662, 9.601, 16.329], [5.68, 7.487, 9.784], [6.332, 1.3, 5.472], [3.949, 4.702, 15.858], [5.314, 8.679, 8.68], [4.929, 1.329, 6.326], [2.071, 2.695, 16.889], [7.24, 3.143, 10.399], [0.762, 0.647, 13.55], [9.841, 3.925, 7.199], [6.16, 1.942, 10.08], [9.834, 4.381, 15.628], [6.212, 3.414, 16.97], [1.359, 10.039, 5.719], [8.41, 9.022, 7.666], [3.289, 8.158, 5.899], [5.456, 6.79, 6.695], [6.486, 4.167, 11.333], [3.045, 9.826, 7.912], [9.927, 9.384, 7.237], [4.411, 6.583, 10.284], [8.284, 3.799, 7.661], [1.261, 3.328, 11.723], [2.316, 0.117, 20.588], [10.483, 0.13, 6.364], [9.725, 6.458, 12.084], [7.74, 1.018, 6.246], [6.879, 6.454, 7.39], [4.402, 2.863, 6.406], [0.426, 1.409, 7.234], [0.588, 2.601, 18.998], [3.821, 6.833, 6.678], [3.861, 0.31, 5.636], [6.314, 0.46, 15.537], [7.434, 8.402, 15.592], [8.003, 7.577, 7.061], [0.567, 2.962, 7.625], [3.082, 6.84, 8.156], [5.572, 4.396, 15.872], [7.867, 2.301, 7.233], [8.279, 9.181, 9.258], [9.19, 0.723, 5.493], [6.716, 6.516, 9.009], [3.444, 5.372, 6.052], [4.472, 10.071, 8.685], [1.948, 3.514, 7.051], [9.787, 0.689, 12.95], [3.548, 2.366, 10.793], [2.856, 9.693, 6.281], [8.544, 5.825, 12.931], [7.893, 10.193, 11.611], [3.376, 5.764, 9.325], [6.528, 8.127, 10.997], [4.843, 1.374, 10.844], [8.104, 3.951, 9.253], [0.556, 2.949, 9.243], [3.469, 4.04, 7.001], [0.346, 7.021, 13.179], [7.447, 10.14, 7.028], [7.328, 1.612, 13.491], [0.825, 4.193, 10.414], [1.894, 0.88, 12.406], [8.323, 1.048, 12.354], [5.389, 8.798, 16.982], [3.98, 4.497, 8.506], [5.157, 0.792, 7.859], [2.05, 5.196, 10.023], [4.33, 10.49, 10.204], [2.512, 2.358, 12.031], [7.414, 4.981, 6.965], [8.013, 8.788, 10.808], [9.2, 7.798, 11.285], [7.794, 6.583, 20.345], [3.331, 2.955, 13.323], [7.817, 1.332, 20.419], [10.229, 5.278, 10.989], [1.413, 10.222, 17.911], [7.616, 7.848, 18.635], [9.389, 7.803, 20.902], [0.603, 5.277, 18.747], [7.829, 5.308, 18.514], [9.445, 2.613, 20.906], [2.464, 9.552, 24.519], [5.946, 7.894, 20.751], [2.462, 2.868, 22.994], [1.625, 0.86, 16.276], [5.961, 8.117, 22.999], [9.852, 9.615, 18.036], [4.212, 6.714, 22.513], [3.492, 1.216, 15.322], [9.464, 9.548, 24.524], [7.712, 9.236, 22.707], [2.461, 1.492, 24.466], [4.366, 2.646, 18.93], [1.006, 9.851, 14.574], [4.214, 0.203, 24.091], [5.879, 9.088, 19.069], [9.554, 3.992, 19.099], [2.462, 6.742, 24.469], [0.712, 9.235, 22.704], [0.715, 6.714, 22.512], [2.482, 7.862, 20.907], [0.712, 3.985, 22.701], [5.962, 2.869, 22.994], [7.713, 0.201, 24.092], [2.46, 4.3, 24.52], [7.711, 6.716, 22.513], [9.78, 8.159, 16.649], [4.211, 1.464, 22.51], [7.713, 5.452, 24.092], [0.715, 1.464, 22.508], [9.463, 2.868, 22.993], [2.268, 7.386, 15.835], [5.964, 4.297, 24.523], [6.035, 5.327, 20.51], [4.212, 5.452, 24.095], [7.714, 1.464, 22.509], [7.97, 6.874, 16.805], [0.713, 5.451, 24.092], [9.463, 6.739, 24.467], [0.699, 1.354, 20.465], [4.213, 3.986, 22.706], [4.408, 5.251, 18.512], [9.463, 8.118, 22.998], [9.299, 5.919, 15.684], [4.216, 9.238, 22.702], [9.462, 1.488, 24.462], [2.506, 2.572, 20.833], [2.464, 8.118, 22.997], [4.241, 1.299, 20.366], [0.713, 0.203, 24.09], [9.512, 0.201, 19.811], [4.223, 6.373, 20.398], [5.815, 3.595, 14.478], [5.962, 9.546, 24.528], [4.204, 10.317, 18.949], [9.463, 4.298, 24.521], [2.495, 5.414, 20.495], [6.01, 3.876, 19.053], [9.4, 5.328, 20.624], [0.626, 6.588, 20.354], [5.964, 1.486, 24.461], [7.713, 3.986, 22.704], [5.96, 6.737, 24.469], [5.178, 1.574, 14.206], [2.501, 9.115, 19.308], [4.078, 7.77, 18.863], [2.441, 3.863, 18.917], [7.805, 2.563, 18.814], [0.958, 1.899, 14.6], [4.14, 6.849, 16.824], [8.161, 1.958, 16.506], [0.665, 8.162, 19.02], [9.958, 0.653, 16.71], [5.02, 0.956, 12.395], [6.248, 0.101, 20.328], [7.584, 4.003, 13.127], [7.517, 10.213, 17.641], [6.051, 2.607, 20.815], [0.564, 7.724, 15.031], [9.585, 3.658, 17.062], [8.907, 3.366, 14.786], [8.42, 2.376, 11.346], [0.856, 4.637, 15.113], [2.438, 3.473, 15.08], [6.191, 5.91, 16.067]]}, "structure_after_r2SCAN": {"cell_angstrom": [10.5, 10.5, 30.0], "elements": "Si Si O O O Si O Si Si O O Si O O Si O O O O O O Si O O Si Si Si Si O O O Si O O O O Si O Si O O O O O Si O O O Si O O Si O Si O O Si O O O Si O Si O O O O O Si O Si O Hf O Hf O O O O O O O O O Hf Hf Hf Hf O O O O O O O Hf Hf Hf O O O O O Hf Hf O O O O Hf O Hf O O O Hf O Hf Hf O Hf O O Hf O O O O Hf Hf Hf O Hf O O O O O Hf O Hf O O O Zr Zr O Eu O O Eu Eu O O O O Eu O O Zr O O O O Zr O", "tags": "1101001110111000010010110100001001100010000000110111110001011111001110111111111111212121212221121122212222212222121221221212122121211121211112221111111111111111111111", "positions_angstrom": [[6.929, 9.715, 16.483], [5.705, 7.504, 9.794], [6.332, 1.3, 5.472], [4.188, 4.744, 16.074], [5.314, 8.679, 8.68], [4.929, 1.329, 6.326], [2.299, 2.697, 16.983], [7.325, 3.107, 10.431], [0.925, 0.701, 13.632], [9.841, 3.925, 7.199], [6.262, 1.893, 10.115], [10.102, 4.498, 15.748], [6.492, 3.548, 17.18], [1.359, 10.039, 5.719], [8.41, 9.022, 7.666], [3.289, 8.158, 5.899], [5.456, 6.79, 6.695], [6.583, 4.115, 11.399], [3.045, 9.826, 7.912], [9.927, 9.384, 7.237], [4.429, 6.594, 10.291], [8.284, 3.799, 7.661], [1.369, 3.315, 11.719], [2.573, 0.306, 20.723], [10.483, 0.13, 6.364], [9.835, 6.526, 12.151], [7.74, 1.018, 6.246], [6.879, 6.454, 7.39], [4.402, 2.863, 6.406], [0.426, 1.409, 7.234], [0.88, 2.784, 19.164], [3.821, 6.833, 6.678], [3.861, 0.31, 5.636], [6.563, 0.542, 15.643], [7.681, 8.477, 15.787], [8.003, 7.577, 7.061], [0.567, 2.962, 7.625], [3.082, 6.84, 8.156], [5.821, 4.47, 16.049], [7.867, 2.301, 7.233], [8.279, 9.181, 9.258], [9.19, 0.723, 5.493], [6.716, 6.516, 9.009], [3.444, 5.372, 6.052], [4.472, 10.071, 8.685], [1.948, 3.514, 7.051], [9.955, 0.761, 13.007], [3.688, 2.388, 10.852], [2.856, 9.693, 6.281], [8.64, 5.988, 13.055], [8.065, 10.176, 11.66], [3.386, 5.771, 9.328], [6.579, 8.15, 11.0], [4.942, 1.346, 10.894], [8.104, 3.951, 9.253], [0.556, 2.949, 9.243], [3.469, 4.04, 7.001], [0.464, 7.112, 13.232], [7.447, 10.14, 7.028], [7.501, 1.636, 13.511], [0.857, 4.18, 10.44], [2.058, 0.919, 12.484], [8.488, 1.056, 12.37], [5.644, 8.969, 17.171], [3.98, 4.497, 8.506], [5.157, 0.792, 7.859], [2.049, 5.213, 10.016], [4.364, 10.501, 10.213], [2.647, 2.404, 12.086], [7.414, 4.981, 6.965], [8.084, 8.788, 10.816], [9.285, 7.793, 11.251], [8.103, 6.747, 20.531], [3.464, 3.041, 13.361], [8.142, 1.507, 20.606], [10.282, 5.256, 11.111], [1.754, 10.238, 17.968], [7.876, 7.97, 18.802], [9.685, 7.967, 21.083], [0.877, 5.475, 18.908], [8.139, 5.462, 18.685], [9.765, 2.783, 21.096], [2.785, 9.719, 24.695], [6.248, 8.066, 20.935], [2.783, 3.035, 23.169], [1.834, 0.892, 16.344], [6.282, 8.284, 23.175], [10.195, 9.722, 18.223], [4.533, 6.88, 22.689], [3.726, 1.288, 15.367], [9.785, 9.715, 24.7], [8.033, 9.402, 22.882], [2.782, 1.659, 24.642], [4.713, 2.79, 19.11], [1.154, 9.909, 14.662], [4.535, 0.37, 24.266], [6.195, 9.251, 19.246], [9.86, 4.169, 19.249], [2.784, 6.909, 24.644], [1.034, 9.402, 22.879], [1.036, 6.881, 22.688], [2.806, 8.039, 21.098], [1.033, 4.152, 22.876], [6.283, 3.036, 23.169], [8.034, 0.368, 24.268], [2.781, 4.467, 24.696], [8.032, 6.882, 22.688], [10.018, 8.269, 16.861], [4.532, 1.631, 22.685], [8.034, 5.619, 24.268], [1.036, 1.63, 22.684], [9.784, 3.035, 23.169], [2.422, 7.445, 15.937], [6.285, 4.464, 24.698], [6.362, 5.495, 20.703], [4.533, 5.619, 24.27], [8.035, 1.631, 22.685], [8.266, 6.977, 16.99], [1.034, 5.618, 24.267], [9.784, 6.906, 24.642], [0.995, 1.559, 20.646], [4.534, 4.153, 22.881], [4.77, 5.423, 18.708], [9.784, 8.285, 23.173], [9.628, 6.07, 15.806], [4.537, 9.405, 22.878], [9.784, 1.655, 24.638], [2.824, 2.747, 21.002], [2.785, 8.285, 23.172], [4.547, 1.486, 20.556], [1.034, 0.37, 24.265], [9.837, 0.395, 19.951], [4.545, 6.546, 20.571], [6.019, 3.61, 14.668], [6.283, 9.713, 24.703], [4.532, 10.472, 19.208], [9.784, 4.465, 24.696], [2.807, 5.606, 20.625], [6.333, 4.045, 19.243], [9.706, 5.492, 20.787], [0.934, 6.743, 20.534], [6.285, 1.653, 24.636], [8.034, 4.153, 22.879], [6.281, 6.904, 24.644], [5.414, 1.593, 14.26], [2.817, 9.28, 19.491], [4.381, 7.926, 19.039], [2.764, 4.029, 18.989], [8.12, 2.747, 19.017], [1.166, 1.947, 14.685], [4.386, 7.001, 16.934], [8.4, 2.08, 16.688], [0.963, 8.317, 19.242], [10.263, 0.756, 16.898], [5.148, 0.941, 12.451], [6.627, 0.255, 20.471], [7.754, 4.086, 13.2], [7.781, 10.343, 17.784], [6.366, 2.767, 21.008], [0.707, 7.756, 15.136], [9.876, 3.836, 17.215], [9.12, 3.503, 14.938], [8.552, 2.354, 11.326], [1.124, 4.674, 15.209], [2.706, 3.505, 15.189], [6.474, 5.982, 16.198]]}, "run_times": ["melt and quench of 2 cells with the learned potential PET-MAD, 64 runs (166 atoms): 3,130 to 5,239 s each on 4 vCPUs (AMD EPYC, Intel Xeon).", "r²SCAN relaxation in VASP, 128 runs (166 atoms): 823 to 12,157 s each on 16 vCPUs (AMD EPYC, Intel Xeon).", "HSE06 single point in VASP, 4 runs (166 atoms): 1,653 to 2,322 s each on 16 vCPUs (AMD EPYC, Intel Xeon)."]}